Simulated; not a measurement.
{"material": "amorphous Ca₀.₉Zn₀.₁O₁ on Si", "family": "amorphous insulators on silicon, germanium and other cubic channels", "design": {"channel": "Si", "host": "Ca", "guest": "Zn", "share": 0.1, "nitrogen": 0}, "what": "one periodic stack of amorphous Ca₀.₉Zn₀.₁O₁ and Si(001), with two interfaces", "formula": "Ca57Zn6O79Si88", "method": "A stack is periodic, with two abrupt interfaces on Si(001), and has no native oxide, interlayer, hydrogen or fixed charge. The insulator has just enough extra anions to take the electrons of the faces' cut bonds. The insulator was melted and quenched between the faces by the learned potential PET-MAD, with every mass set to 25 u, under restraints that keep the channel whole, its back bonds free of anions, the anions apart and the film unpolarised. Then r²SCAN relaxed it for up to about eight steps at one k-point, with the channel's inner planes held, and lined up the two sides by the potentials at their atoms. The insulator's edges are medians over 6 cells of the glass alone, which PET-MAD quenched and r²SCAN relaxed. They are from PBE0 with 1/ε∞ of exact exchange, in one snapshot of PET-MAD's zero-point and 300 K vibrations. The channel's edges are HSE06's at r²SCAN's lattice, with the valence edge raised as spin–orbit coupling raises r²SCAN's. The code is our DFT code, but for the channel's lattice and spin–orbit shift and the glass's ε∞, which are VASP's.", "check_against_measurements": {"summary": "This method failed its check, against internal photoemission from one group on 12 channels and photoemission from seven groups on silicon. Between channels, a change in the insulator's conduction edge over the channel's valence edge was 0.68 eV off (root mean square), where 0.5 was allowed and predicting no change gives 0.70. A change of insulator was 0.69 eV off for electrons, against 0.64, and 0.87 for holes, against 0.92. Without silica, both were about twice as far off as predicting no change. Against internal photoemission, the conduction edges of insulators other than silica lay 0.5 eV too low on silicon, on average, and 0.5 eV too high on germanium. Barriers for holes were 0.7 eV too high on average, and Al₂O₃'s and HfO₂'s on silicon 0.9 to 2.3 eV too high. Nine of the alloy channels weren't compared, SiGe among them. The channel's gap, which the barrier for electrons subtracts, is unchecked, as are the density, the permittivity and the bonds.", "properties": {}}, "caveats": ["The potential feels no long-range field, and it sets where the ions near the interface end up, and so the interface's dipole. Melting eight pairs again in r²SCAN moved their mean barriers by up to 0.7 eV, and the standard errors leave that out.", "A stack has a gap if r²SCAN gives it over 0.3 eV at its one k-point. The others are averaged in, and the mean is unsound if they are the majority.", "By our own rule, a cell is partly crystallised if its cations' strongest Bragg peak is over half a perfect crystal's. Glassy ones have 0.15 to 0.4 of it, and some lie between.", "The hybrid's gaps of these glasses can miss those of real films by about 2 eV either way. Silica's is 9.9 eV against a measured 8.9 (Afanas'ev and Stesmans, 2000)."], "this_stack": {"electron_barrier_ev": 0.9, "hole_barrier_ev": 2.78, "r2scan_gap_at_one_k_point_ev": 1.157}, "mean_of_all_stacks": {"electron_barrier_ev": 0.999, "hole_barrier_ev": 2.68, "percent_with_a_gap": 100.0}, "partly_crystallised": false, "strongest_bragg_peak_of_the_cations": 0.299, "mean_atom_of_the_channel_faces": {"bonds_to_insulator_anions": 2.0, "bonds_to_insulator_cations": 0.0, "bonds_along_the_face": 0.0, "share_with_under_four_bonds": 0.0}, "largest_force_left_ev_angstrom": 0.044, "quench_ps": 13.8, "structure_from_learned_potential": {"lattice_angstrom": [[10.88, 0.0, 0.0], [0.0, 10.88, 0.0], [0.0, 0.0, 35.297]], "sites_fractional": [["Si", 0.9798, 0.986, 0.3832], ["Si", 0.2786, 0.2751, 0.3864], ["Si", 0.0252, 0.5277, 0.3895], ["Si", 0.2401, 0.728, 0.3839], ["Si", 0.53, 0.027, 0.3871], ["Si", 0.7349, 0.2379, 0.3903], ["Si", 0.4856, 0.4841, 0.389], ["Si", 0.7797, 0.7751, 0.3858], ["Si", 0.1263, 0.3781, 0.3502], ["Si", 0.3831, 0.1297, 0.3475], ["Si", 0.1278, 0.8752, 0.3468], ["Si", 0.3822, 0.6225, 0.3468], ["Si", 0.6287, 0.3776, 0.3497], ["Si", 0.8703, 0.1302, 0.3479], ["Si", 0.6323, 0.8804, 0.3481], ["Si", 0.8827, 0.6282, 0.348], ["Si", 0.0017, 0.253, 0.3102], ["Si", 0.2538, 0.0032, 0.3092], ["Si", 0.0026, 0.7515, 0.3078], ["Si", 0.2506, 0.4994, 0.3089], ["Si", 0.5055, 0.2548, 0.3086], ["Si", 0.7516, 0.004, 0.3079], ["Si", 0.5041, 0.7537, 0.3094], ["Si", 0.7526, 0.5026, 0.31], ["Si", 0.125, 0.125, 0.2697], ["Si", 0.375, 0.375, 0.2697], ["Si", 0.125, 0.625, 0.2697], ["Si", 0.375, 0.875, 0.2697], ["Si", 0.625, 0.125, 0.2697], ["Si", 0.875, 0.375, 0.2697], ["Si", 0.625, 0.625, 0.2697], ["Si", 0.875, 0.875, 0.2697], ["Si", 0.0, 0.0, 0.2312], ["Si", 0.25, 0.25, 0.2312], ["Si", 0.0, 0.5, 0.2312], ["Si", 0.25, 0.75, 0.2312], ["Si", 0.5, 0.0, 0.2312], ["Si", 0.75, 0.25, 0.2312], ["Si", 0.5, 0.5, 0.2312], ["Si", 0.75, 0.75, 0.2312], ["Si", 0.125, 0.375, 0.1926], ["Si", 0.375, 0.125, 0.1926], ["Si", 0.125, 0.875, 0.1926], ["Si", 0.375, 0.625, 0.1926], ["Si", 0.625, 0.375, 0.1926], ["Si", 0.875, 0.125, 0.1926], ["Si", 0.625, 0.875, 0.1926], ["Si", 0.875, 0.625, 0.1926], ["Si", 0.0, 0.25, 0.1541], ["Si", 0.25, 0.0, 0.1541], ["Si", 0.0, 0.75, 0.1541], ["Si", 0.25, 0.5, 0.1541], ["Si", 0.5, 0.25, 0.1541], ["Si", 0.75, 0.0, 0.1541], ["Si", 0.5, 0.75, 0.1541], ["Si", 0.75, 0.5, 0.1541], ["Si", 0.125, 0.125, 0.1156], ["Si", 0.375, 0.375, 0.1156], ["Si", 0.125, 0.625, 0.1156], ["Si", 0.375, 0.875, 0.1156], ["Si", 0.625, 0.125, 0.1156], ["Si", 0.875, 0.375, 0.1156], ["Si", 0.625, 0.625, 0.1156], ["Si", 0.875, 0.875, 0.1156], ["Si", 0.0013, 0.9995, 0.076], ["Si", 0.2526, 0.2481, 0.076], ["Si", 0.9989, 0.5027, 0.0773], ["Si", 0.2511, 0.748, 0.0759], ["Si", 0.4995, 0.9997, 0.0774], ["Si", 0.7484, 0.2534, 0.0771], ["Si", 0.5033, 0.4966, 0.075], ["Si", 0.7524, 0.7481, 0.0756], ["Si", 0.1246, 0.3772, 0.0398], ["Si", 0.3808, 0.1247, 0.0366], ["Si", 0.1256, 0.8742, 0.0362], ["Si", 0.3757, 0.6189, 0.0365], ["Si", 0.6331, 0.3763, 0.0345], ["Si", 0.8744, 0.1293, 0.0394], ["Si", 0.6222, 0.873, 0.0389], ["Si", 0.8808, 0.6261, 0.0357], ["Si", 0.9843, 0.2725, 0.0015], ["Si", 0.2736, 0.9786, 0.9988], ["Si", 0.0238, 0.7306, 0.9952], ["Si", 0.2299, 0.5106, 0.9987], ["Si", 0.5287, 0.226, 0.9969], ["Si", 0.7338, 0.0155, 0.003], ["Si", 0.4847, 0.7616, 0.9991], ["Si", 0.7802, 0.4862, 0.9948], ["Ca", 0.5344, 0.4524, 0.8152], ["Ca", 0.043, 0.8872, 0.6731], ["O", 0.7102, 0.3261, 0.9025], ["O", 0.7574, 0.8193, 0.8591], ["Ca", 0.3496, 0.6653, 0.8488], ["Ca", 0.1767, 0.155, 0.6478], ["O", 0.7639, 0.0071, 0.6044], ["O", 0.794, 0.553, 0.5024], ["O", 0.753, 0.4961, 0.8194], ["Ca", 0.1842, 0.4843, 0.7902], ["O", 0.6389, 0.8868, 0.7785], ["Ca", 0.4311, 0.8719, 0.7871], ["O", 0.0519, 0.3245, 0.5066], ["O", 0.0801, 0.6819, 0.6888], ["O", 0.2707, 0.2182, 0.6997], ["O", 0.4771, 0.9759, 0.4273], ["Ca", 0.7251, 0.7893, 0.9303], ["Ca", 0.7598, 0.514, 0.4398], ["Ca", 0.0168, 0.5372, 0.4948], ["O", 0.0476, 0.5636, 0.5652], ["O", 0.4014, 0.6862, 0.5995], ["O", 0.0161, 0.8346, 0.6101], ["O", 0.0573, 0.0325, 0.8256], ["Ca", 0.4282, 0.1459, 0.8378], ["Ca", 0.6435, 0.0849, 0.7761], ["O", 0.7828, 0.2957, 0.4294], ["Ca", 0.3635, 0.2836, 0.7541], ["Ca", 0.4108, 0.8795, 0.9243], ["Zn", 0.1863, 0.9164, 0.6016], ["Zn", 0.602, 0.9258, 0.8585], ["Zn", 0.1014, 0.921, 0.787], ["O", 0.7317, 0.6588, 0.7418], ["O", 0.0974, 0.3906, 0.6395], ["Ca", 0.3937, 0.0382, 0.7084], ["Ca", 0.0166, 0.7933, 0.5473], ["Ca", 0.2154, 0.9243, 0.8576], ["Ca", 0.9962, 0.9999, 0.9488], ["O", 0.5119, 0.7074, 0.4989], ["O", 0.4005, 0.8223, 0.7217], ["Ca", 0.1028, 0.2383, 0.8313], ["Ca", 0.882, 0.2197, 0.4858], ["Ca", 0.0832, 0.3451, 0.5705], ["Ca", 0.7089, 0.9851, 0.5429], ["Ca", 0.4662, 0.8225, 0.5534], ["Ca", 0.5797, 0.5949, 0.6066], ["O", 0.6268, 0.135, 0.4024], ["Zn", 0.678, 0.67, 0.5192], ["O", 0.8251, 0.4015, 0.6986], ["O", 0.6993, 0.172, 0.5103], ["Ca", 0.5611, 0.453, 0.9278], ["O", 0.8835, 0.8781, 0.3996], ["O", 0.89, 0.0914, 0.9028], ["Ca", 0.9168, 0.2899, 0.916], ["Ca", 0.6785, 0.1211, 0.9147], ["O", 0.809, 0.5824, 0.6203], ["O", 0.3781, 0.8705, 0.9903], ["O", 0.0389, 0.0428, 0.4207], ["Ca", 0.5326, 0.1278, 0.4751], ["Ca", 0.6706, 0.276, 0.7166], ["O", 0.5546, 0.6465, 0.672], ["O", 0.6367, 0.122, 0.9853], ["O", 0.5288, 0.7219, 0.9574], ["Ca", 0.8017, 0.8032, 0.615], ["O", 0.3367, 0.3429, 0.8135], ["O", 0.2062, 0.9603, 0.4807], ["O", 0.5926, 0.4527, 0.5588], ["O", 0.3763, 0.3848, 0.3988], ["O", 0.2595, 0.7734, 0.8969], ["Ca", 0.8078, 0.4683, 0.564], ["Ca", 0.1692, 0.6179, 0.9202], ["O", 0.4752, 0.272, 0.9566], ["O", 0.0805, 0.3187, 0.765], ["O", 0.2504, 0.9428, 0.6525], ["O", 0.1308, 0.6229, 0.9872], ["Ca", 0.8741, 0.4141, 0.7643], ["O", 0.2344, 0.0238, 0.9565], ["O", 0.003, 0.591, 0.7799], ["Ca", 0.9262, 0.7287, 0.7361], ["O", 0.5367, 0.533, 0.4296], ["O", 0.227, 0.8088, 0.8023], ["O", 0.7201, 0.7182, 0.4235], ["O", 0.489, 0.0223, 0.5344], ["O", 0.4209, 0.2807, 0.503], ["Ca", 0.7492, 0.5865, 0.6827], ["O", 0.0517, 0.7339, 0.4892], ["Ca", 0.7735, 0.0339, 0.6667], ["O", 0.7306, 0.5491, 0.957], ["O", 0.4862, 0.6492, 0.7996], ["Ca", 0.5594, 0.2476, 0.5502], ["Ca", 0.9629, 0.5624, 0.8401], ["Ca", 0.6336, 0.8309, 0.7174], ["Ca", 0.8518, 0.0083, 0.8471], ["Ca", 0.0212, 0.5998, 0.6301], ["O", 0.4181, 0.9361, 0.8515], ["O", 0.9157, 0.9765, 0.5259], ["O", 0.1571, 0.1045, 0.5843], ["O", 0.2723, 0.5385, 0.5042], ["Zn", 0.7717, 0.377, 0.8564], ["O", 0.6052, 0.0698, 0.703], ["O", 0.0479, 0.2132, 0.9639], ["O", 0.2607, 0.4547, 0.9573], ["Ca", 0.2525, 0.0056, 0.4242], ["Ca", 0.519, 0.7548, 0.437], ["O", 0.8165, 0.8352, 0.6799], ["O", 0.4485, 0.4946, 0.8761], ["O", 0.5451, 0.3838, 0.7521], ["Zn", 0.3029, 0.3959, 0.8662], ["O", 0.3061, 0.7825, 0.4214], ["Ca", 0.2627, 0.2383, 0.9432], ["Ca", 0.2145, 0.7248, 0.7384], ["Ca", 0.691, 0.7059, 0.8044], ["O", 0.8837, 0.3747, 0.9831], ["O", 0.0413, 0.9152, 0.7384], ["O", 0.6463, 0.0999, 0.8437], ["Ca", 0.9101, 0.3147, 0.6475], ["Ca", 0.9438, 0.0808, 0.5823], ["Ca", 0.2499, 0.6178, 0.5628], ["O", 0.8106, 0.1994, 0.757], ["O", 0.8022, 0.9505, 0.9682], ["Ca", 0.377, 0.7572, 0.659], ["O", 0.2564, 0.2236, 0.8799], ["O", 0.2371, 0.8337, 0.5536], ["O", 0.6722, 0.7688, 0.5638], ["O", 0.9732, 0.1195, 0.6692], ["Ca", 0.1606, 0.4083, 0.7016], ["O", 0.2859, 0.5272, 0.7363], ["O", 0.9534, 0.3598, 0.8569], ["Ca", 0.9948, 0.1407, 0.7371], ["Ca", 0.2741, 0.0439, 0.5322], ["Ca", 0.9991, 0.9169, 0.4702], ["O", 0.5968, 0.938, 0.9138], ["Ca", 0.238, 0.3405, 0.4784], ["O", 0.9916, 0.7766, 0.9528], ["Ca", 0.4923, 0.5798, 0.7355], ["Ca", 0.4762, 0.493, 0.5015], ["O", 0.4246, 0.091, 0.7741], ["O", 0.8952, 0.2895, 0.5842], ["Ca", 0.2487, 0.7537, 0.4841], ["O", 0.1731, 0.5336, 0.8579], ["O", 0.2448, 0.2142, 0.4264], ["O", 0.9679, 0.4943, 0.43], ["O", 0.1365, 0.6277, 0.3973]]}, "structure_after_r2scan": {"lattice_angstrom": [[10.88, 0.0, 0.0], [0.0, 10.88, 0.0], [0.0, 0.0, 35.297]], "sites_fractional": [["Si", 0.9752, 0.9846, 0.3834], ["Si", 0.2765, 0.2712, 0.3858], ["Si", 0.0215, 0.5257, 0.3889], ["Si", 0.2343, 0.7262, 0.3834], ["Si", 0.5257, 0.0248, 0.3862], ["Si", 0.7286, 0.2365, 0.3892], ["Si", 0.4805, 0.4817, 0.3881], ["Si", 0.7749, 0.7743, 0.3854], ["Si", 0.1239, 0.3759, 0.3504], ["Si", 0.3805, 0.1277, 0.3469], ["Si", 0.1238, 0.8749, 0.3469], ["Si", 0.3781, 0.622, 0.3466], ["Si", 0.6251, 0.3772, 0.3491], ["Si", 0.8682, 0.1297, 0.3481], ["Si", 0.6294, 0.8794, 0.3477], ["Si", 0.8793, 0.6273, 0.348], ["Si", 0.0002, 0.2516, 0.3099], ["Si", 0.2515, 0.001, 0.3089], ["Si", 0.0006, 0.7501, 0.3077], ["Si", 0.2484, 0.4972, 0.3088], ["Si", 0.5036, 0.2531, 0.3081], ["Si", 0.7507, 0.0032, 0.3078], ["Si", 0.5019, 0.7519, 0.3091], ["Si", 0.7512, 0.5015, 0.3096], ["Si", 0.125, 0.125, 0.2697], ["Si", 0.375, 0.375, 0.2697], ["Si", 0.125, 0.625, 0.2697], ["Si", 0.375, 0.875, 0.2697], ["Si", 0.625, 0.125, 0.2697], ["Si", 0.875, 0.375, 0.2697], ["Si", 0.625, 0.625, 0.2697], ["Si", 0.875, 0.875, 0.2697], ["Si", 0.0, 0.0, 0.2312], ["Si", 0.25, 0.25, 0.2312], ["Si", 0.0, 0.5, 0.2312], ["Si", 0.25, 0.75, 0.2312], ["Si", 0.5, 0.0, 0.2312], ["Si", 0.75, 0.25, 0.2312], ["Si", 0.5, 0.5, 0.2312], ["Si", 0.75, 0.75, 0.2312], ["Si", 0.125, 0.375, 0.1926], ["Si", 0.375, 0.125, 0.1926], ["Si", 0.125, 0.875, 0.1926], ["Si", 0.375, 0.625, 0.1926], ["Si", 0.625, 0.375, 0.1926], ["Si", 0.875, 0.125, 0.1926], ["Si", 0.625, 0.875, 0.1926], ["Si", 0.875, 0.625, 0.1926], ["Si", 0.0, 0.25, 0.1541], ["Si", 0.25, 0.0, 0.1541], ["Si", 0.0, 0.75, 0.1541], ["Si", 0.25, 0.5, 0.1541], ["Si", 0.5, 0.25, 0.1541], ["Si", 0.75, 0.0, 0.1541], ["Si", 0.5, 0.75, 0.1541], ["Si", 0.75, 0.5, 0.1541], ["Si", 0.125, 0.125, 0.1156], ["Si", 0.375, 0.375, 0.1156], ["Si", 0.125, 0.625, 0.1156], ["Si", 0.375, 0.875, 0.1156], ["Si", 0.625, 0.125, 0.1156], ["Si", 0.875, 0.375, 0.1156], ["Si", 0.625, 0.625, 0.1156], ["Si", 0.875, 0.875, 0.1156], ["Si", 0.0002, 0.0, 0.0763], ["Si", 0.2515, 0.2483, 0.0763], ["Si", 0.998, 0.5028, 0.0773], ["Si", 0.2501, 0.7477, 0.0761], ["Si", 0.4986, 0.999, 0.0775], ["Si", 0.748, 0.2529, 0.077], ["Si", 0.5029, 0.4964, 0.0753], ["Si", 0.7518, 0.7477, 0.0759], ["Si", 0.1216, 0.3744, 0.04], ["Si", 0.3772, 0.1235, 0.037], ["Si", 0.1224, 0.8733, 0.0369], ["Si", 0.3729, 0.6165, 0.0371], ["Si", 0.63, 0.3749, 0.0346], ["Si", 0.8722, 0.1269, 0.0393], ["Si", 0.6198, 0.8703, 0.0393], ["Si", 0.8771, 0.6244, 0.0356], ["Si", 0.9804, 0.271, 0.0013], ["Si", 0.2702, 0.9766, 0.9997], ["Si", 0.0213, 0.7288, 0.9961], ["Si", 0.2262, 0.5086, 0.9994], ["Si", 0.5252, 0.2236, 0.9977], ["Si", 0.7297, 0.0127, 0.0034], ["Si", 0.4801, 0.7597, 1.0], ["Si", 0.7759, 0.4836, 0.9949], ["Ca", 0.5205, 0.4423, 0.8149], ["Ca", 0.0282, 0.8788, 0.6728], ["O", 0.7025, 0.3189, 0.9029], ["O", 0.7425, 0.8122, 0.8591], ["Ca", 0.336, 0.6537, 0.8495], ["Ca", 0.1629, 0.1448, 0.6478], ["O", 0.7498, 0.9977, 0.604], ["O", 0.7845, 0.5472, 0.5019], ["O", 0.7381, 0.4835, 0.8189], ["Ca", 0.168, 0.4736, 0.7896], ["O", 0.6241, 0.8749, 0.7776], ["Ca", 0.4172, 0.8596, 0.7872], ["O", 0.037, 0.3178, 0.5065], ["O", 0.0638, 0.6741, 0.6883], ["O", 0.2633, 0.2078, 0.6988], ["O", 0.4714, 0.9723, 0.4263], ["Ca", 0.7127, 0.7849, 0.9317], ["Ca", 0.7539, 0.5136, 0.4382], ["Ca", 0.0067, 0.5304, 0.4937], ["O", 0.0351, 0.5543, 0.5654], ["O", 0.3861, 0.675, 0.5992], ["O", 0.0008, 0.829, 0.6096], ["O", 0.0445, 0.0227, 0.8257], ["Ca", 0.4149, 0.135, 0.8384], ["Ca", 0.6292, 0.0731, 0.7763], ["O", 0.7745, 0.296, 0.4285], ["Ca", 0.3479, 0.2718, 0.7544], ["Ca", 0.3974, 0.8719, 0.925], ["Zn", 0.172, 0.908, 0.6012], ["Zn", 0.5888, 0.918, 0.8594], ["Zn", 0.0878, 0.9109, 0.7869], ["O", 0.7165, 0.6464, 0.7412], ["O", 0.0845, 0.3796, 0.6396], ["Ca", 0.3803, 0.0259, 0.7083], ["Ca", 0.0025, 0.7804, 0.5472], ["Ca", 0.2016, 0.9118, 0.8578], ["Ca", 0.9891, 0.9956, 0.9498], ["O", 0.4977, 0.7005, 0.4982], ["O", 0.3854, 0.8092, 0.7218], ["Ca", 0.0935, 0.2276, 0.8315], ["Ca", 0.8676, 0.2184, 0.4831], ["Ca", 0.0695, 0.3336, 0.5701], ["Ca", 0.6952, 0.9758, 0.5421], ["Ca", 0.4511, 0.8141, 0.5528], ["Ca", 0.5667, 0.5882, 0.6051], ["O", 0.6226, 0.1323, 0.4018], ["Zn", 0.6627, 0.6585, 0.5194], ["O", 0.8031, 0.3895, 0.6972], ["O", 0.6873, 0.1633, 0.5088], ["Ca", 0.5537, 0.4467, 0.9277], ["O", 0.8786, 0.8767, 0.3997], ["O", 0.8799, 0.0859, 0.9034], ["Ca", 0.9087, 0.2839, 0.9158], ["Ca", 0.6685, 0.1156, 0.9162], ["O", 0.7959, 0.5747, 0.6197], ["O", 0.3745, 0.8686, 0.991], ["O", 0.0319, 0.0409, 0.4216], ["Ca", 0.518, 0.1198, 0.4743], ["Ca", 0.6523, 0.2649, 0.7167], ["O", 0.5397, 0.6399, 0.6712], ["O", 0.6332, 0.1198, 0.986], ["O", 0.5211, 0.7183, 0.958], ["Ca", 0.7888, 0.7943, 0.6146], ["O", 0.3181, 0.3316, 0.8135], ["O", 0.1976, 0.953, 0.4805], ["O", 0.5817, 0.448, 0.557], ["O", 0.3732, 0.3811, 0.3985], ["O", 0.2479, 0.7631, 0.897], ["Ca", 0.7983, 0.4606, 0.5634], ["Ca", 0.1528, 0.6115, 0.9212], ["O", 0.4707, 0.2677, 0.9571], ["O", 0.0676, 0.3084, 0.763], ["O", 0.2354, 0.9326, 0.6523], ["O", 0.1285, 0.6217, 0.9882], ["Ca", 0.8556, 0.4059, 0.7634], ["O", 0.2299, 0.0196, 0.9572], ["O", 0.9876, 0.5823, 0.7795], ["Ca", 0.9101, 0.7195, 0.7353], ["O", 0.5312, 0.5305, 0.429], ["O", 0.2129, 0.7976, 0.8023], ["O", 0.714, 0.718, 0.4233], ["O", 0.4761, 0.0144, 0.5341], ["O", 0.4085, 0.2751, 0.5024], ["Ca", 0.7327, 0.5763, 0.6817], ["O", 0.0426, 0.727, 0.4891], ["Ca", 0.7595, 0.0246, 0.6662], ["O", 0.7248, 0.5449, 0.9567], ["O", 0.4726, 0.6392, 0.7995], ["Ca", 0.5486, 0.2428, 0.5484], ["Ca", 0.9489, 0.5512, 0.8398], ["Ca", 0.6184, 0.8199, 0.7164], ["Ca", 0.8392, 0.0014, 0.8483], ["Ca", 0.0082, 0.5885, 0.6301], ["O", 0.4046, 0.9261, 0.8515], ["O", 0.9014, 0.9602, 0.5264], ["O", 0.1427, 0.0972, 0.5842], ["O", 0.2582, 0.5298, 0.5028], ["Zn", 0.7594, 0.3609, 0.8552], ["O", 0.5912, 0.0574, 0.7031], ["O", 0.042, 0.2108, 0.9635], ["O", 0.2542, 0.4518, 0.9577], ["Ca", 0.2449, 0.0005, 0.4238], ["Ca", 0.5119, 0.751, 0.4358], ["O", 0.8021, 0.8259, 0.6794], ["O", 0.4376, 0.4837, 0.8754], ["O", 0.5282, 0.3736, 0.7522], ["Zn", 0.2895, 0.387, 0.8667], ["O", 0.3004, 0.7802, 0.421], ["Ca", 0.2564, 0.2338, 0.9443], ["Ca", 0.1978, 0.7143, 0.7383], ["Ca", 0.6774, 0.6959, 0.8041], ["O", 0.8805, 0.3737, 0.9829], ["O", 0.0263, 0.9054, 0.7384], ["O", 0.6337, 0.0919, 0.8436], ["Ca", 0.8971, 0.3036, 0.6475], ["Ca", 0.9301, 0.0697, 0.5813], ["Ca", 0.237, 0.6088, 0.5615], ["O", 0.7935, 0.1922, 0.7575], ["O", 0.7942, 0.9465, 0.968], ["Ca", 0.3598, 0.7455, 0.6585], ["O", 0.2446, 0.216, 0.8807], ["O", 0.2241, 0.8254, 0.5536], ["O", 0.6553, 0.7594, 0.5641], ["O", 0.9595, 0.1094, 0.6697], ["Ca", 0.1517, 0.3949, 0.7013], ["O", 0.2713, 0.5177, 0.7363], ["O", 0.9413, 0.3481, 0.8554], ["Ca", 0.977, 0.131, 0.7375], ["Ca", 0.2613, 0.0349, 0.5325], ["Ca", 0.9906, 0.9107, 0.4703], ["O", 0.5832, 0.9341, 0.9145], ["Ca", 0.2231, 0.3314, 0.4775], ["O", 0.9892, 0.7723, 0.9533], ["Ca", 0.4765, 0.571, 0.7353], ["Ca", 0.4628, 0.4858, 0.4982], ["O", 0.411, 0.0796, 0.7743], ["O", 0.8814, 0.2803, 0.5846], ["Ca", 0.2392, 0.746, 0.4825], ["O", 0.1587, 0.5251, 0.8581], ["O", 0.2425, 0.2088, 0.4258], ["O", 0.963, 0.4902, 0.4293], ["O", 0.1315, 0.6263, 0.3978]]}, "definitions": "The barrier for holes is the channel's valence edge less the insulator's, and that for electrons is the insulator's conduction edge less the channel's. By our own rule, the glass's valence edge passes over one filled level for every 20 anions, which in oxides usually puts it 0.2 to 0.7 eV under the highest, and with nitrogen can put it further. Its conduction edge passes over up to as many empty levels that are spread over fewer than ten atoms.", "run_times": ["r²SCAN and HSE06 on the channel's crystal in our DFT code (8 atoms): 26 s on 16 vCPUs (Intel Xeon).", "melt, quench and vibrations of the glass with PET-MAD, 6 runs (114 atoms): 795 to 2,146 s each on 4 vCPUs (AMD EPYC, Intel Xeon).", "r²SCAN relaxation of the glass in our DFT code, 6 runs (114 atoms): 209 to 789 s each on 16 vCPUs (AMD EPYC, Intel Xeon).", "levels of the glass in our DFT code, once with HSE06 and twice with dielectric-dependent PBE0, 6 runs (114 atoms): 327 to 732 s each on 16 vCPUs (AMD EPYC, Intel Xeon).", "melt and quench of the insulator on the channel with PET-MAD, 10 runs (230 atoms): 686 to 2,112 s each on 16 vCPUs (AMD EPYC, Intel Xeon).", "r²SCAN relaxation of the stack in our DFT code, 10 runs (230 atoms): 147 to 583 s each on 16 vCPUs (AMD EPYC, Intel Xeon)."]}